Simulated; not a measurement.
{"formula": "Sr2BiIrO6", "space_group": "P2_1/c", "property": "surface energy and work function", "of": {"face": "(1 1 1)", "termination": "O, with O at 0.19 Å and 2 O at 0.36 Å beneath it as cut"}, "method": {"name": "r²SCAN on a slab", "program": "dft", "known_error": "In our r²SCAN tests on four faces of Fe and Ni, work functions were 0.25 to 1.0 eV too low, and Fe's mean surface energy matched measurement; other magnets' are untested."}, "notes": ["The slab was started in the crystal's magnetic order, and no other was tried at the face.", "The surface stress is rough: in our test on one face of a metal, it went from 0.8 to 1.9 N/m with the mesh and the thickness.", "The moments are sizes, for each element's outermost atoms, however deep those lie. Each is within a sphere whose radius is about 0.4 of its atom's shortest bond, so a change in that bond at the face changes the value by that alone.", "The cut parts a slightly buckled plane of atoms, and a face that ends in the whole plane can have very different values.", "The cut breaks 12.3 Sr–O (2.51 to 2.95 Å), 4.1 Bi–O (2.30 to 2.32 Å) and 4.1 Ir–O (1.95 Å) bonds per nm², for the two new faces together.", "The slab is bare and stoichiometric. A learned potential (PET-OMat) chose its cut and starting positions, from which r²SCAN relaxed it. A reconstruction may have been missed, and no other thickness was tried.", "The values leave out spin–orbit coupling.", "The remaining notes are on the crystal's structure and ground state.", "Without a U, r²SCAN can turn an insulating oxide or halide with moments into a metal.", "The magnetic orders were compared without spin–orbit coupling, which is strong on Ir, and can change which is lowest.", "r²SCAN can give a metal moments that are too large, or that the real one lacks, and can choose the wrong order."], "caution": "Some of these results are doubtful; see the notes after them.", "structure": {"cell": {"a": 5.813, "b": 5.984, "c": 10.007, "beta": 124.82}, "sites": [["Sr", "4e", 0.2664, 0.049, 0.7507], ["Bi", "2a", 0, 0, 0], ["Ir", "2d", 0.5, 0, 0.5], ["O", "4e", 0.1802, 0.0317, 0.2744], ["O", "4e", 0.2718, 0.6913, 0.0459], ["O", "4e", 0.3683, 0.2262, 0.0547]], "relaxed_in": "r²SCAN", "starting_structure": "a calculated one from the Alexandria database", "slab": {"atoms": 80, "thickness_A": 11.8, "surface_cell": {"a": 8.34, "b": 11.66, "gamma": 91.5}}}, "values": {"surface_energy_J_per_m2": 0.71, "work_function_eV": null, "tensile_surface_stress_averaged_over_directions_N_per_m": 0.6, "outer_atoms_move_out_from_slab_middle_A": {"O": -0.49}, "moment_within_spheres_of_topmost_atoms_μB": {"Ir": 0.7}, "their_moment_within_spheres_in_the_crystal_μB": {"Ir": 0.79}}, "ground_state": {"method": "r²SCAN", "program": "dft", "energy_above_hull_meV_per_atom": 42, "magnetic_order": "antiferromagnetic"}, "notes_on_the_results": {"notes": ["The crystal has next to no gap, but the slab has one of 0.36 eV, and its Fermi level is taken at the middle of that. So its levels are unreliable, and aren't given as values.", "Another cut of this face gives 0.78 J/m²."]}, "run_times": {"this_property": ["The learned potential PET-OMat, first guess at the structure, which DFT may not use (20 atoms): 8 s on 4 vCPUs (Intel Xeon).", "The learned potential PET-OMat, screening and relaxations of candidate slabs, 4 runs (at most 96 atoms): from 93 s (1 face) to 5.5 min (14 faces) on 16 vCPUs, summing to 10 min.", "r²SCAN relaxation in a fixed cell, 4 runs (spin-polarised, cell with vacuum): from 8.1 min (80 atoms, 20 k-points, 8 steps) to 13 min (80 atoms, 20 k-points, 6 steps) on 16 vCPUs (Intel Xeon), summing to 39 min.", "r²SCAN single point, 7 runs (spin-polarised): from 3.5 min (20 atoms, 805 k-points) to 12 min (40 atoms, 100 k-points, cell with vacuum) on 16 vCPUs (Intel Xeon), summing to 50 min.", "r²SCAN single point with band energies, 2 runs (spin-polarised, cell with vacuum): 7.3 min (80 atoms, 35 k-points, bands at 17 k-points) and 7.7 min (40 atoms, 70 k-points, bands at 29 k-points) on 16 vCPUs (Intel Xeon).", "Together these used 31 vCPU-hours.", "These runs were for 4 cuts of its faces together."]}}